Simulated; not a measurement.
{"material": "amorphous SiO₂/largely crystalline HfO₂ with an oxide layer of 50% Ba and 50% Ta", "family": "dipole layers between amorphous silica and largely crystalline hafnia", "design": {"dopant": "Ta", "codopant": "Ba", "share": 50}, "added_cations_1e14_per_cm2": {"Ba": 3.63, "Ta": 3.63}, "method": "Learned potentials made this structure. NEP89 quenched the two films, and PET-MAD relaxed them, and then, with every mass set to 25 u, melted the middle of the stack at 5000 K, held it at 3200 K for 4.5 ps, cooled it to 1400 K in 9 ps and then to 100 K, and relaxed it. r²SCAN at 500 eV (PAW, Γ point, dipole correction) then relaxed it for up to 12 steps, towards 0.12 eV/Å. Atoms tagged 0 stayed where the potentials put them, and those tagged 2 moved as one body. The undoped stacks' and crystalline oxides' values were calculated beforehand in the DFT code, with the same PAW files. A threshold shift is the vacuum step of a blank, which is the same stack with a layer of HfO₂, less this stack's.", "check_against_measurements": "This method missed its check: for six elements, differences between mean shifts were 0.32 V off, where 0.25 was allowed and predicting no change gives 0.44. That supports a large change's direction, and not its size. The other quantities are unchecked. No measured shift was compared for Ba.", "limits": "There is no silicon channel, gate metal or fixed charge, and the layer was put at the interface by hand. The potentials have no explicit long-range electrostatics. PET-MAD's energies favour large dipoles more than r²SCAN's do, so it probably exaggerates differences between layers. The slab's free faces can set its gap. The melt's height is fixed by an assumed volume for each oxide, which the added thickness mostly repeats.", "note": "This is one small glass. Its step scatters from glass to glass by 0.6 to 1.2 V, depending on the layer, so only the mean of many is a prediction. A state's shares are as the DFT code divides it among the atoms, and another division would give other shares.", "zero_of_the_shifts": "The blank only adds HfO₂ to HfO₂, which should shift nothing, yet its vacuum step lies 0.26 ± 0.05 V from that of the stack with no layer, for an unknown cause. So the zero of these shifts is unsure by about that much, and those from the blank were mostly more negative than the measured ones.", "threshold_shift_of_all_cells_V": {"mean": -0.731, "standard_error": 0.082, "cells": 128, "mean_from_the_stack_with_no_layer": -0.466}, "r2SCAN": {"vacuum_step_hafnia_less_silica_eV": -2.25, "slab_gap_eV": 3.295, "highest_filled_state_shares": {"O": 0.95, "Si": 0.05, "Hf": 0.0, "Ta": 0.0, "Ba": 0.01}, "lowest_empty_state_shares": {"O": 0.39, "Si": 0.0, "Hf": 0.61, "Ta": 0.0, "Ba": 0.0}, "threshold_shift_V": 0.788, "largest_force_left_eV_per_angstrom": 0.084, "dopants": {"Ba": {"effective_coordination_number": 5.24, "oxygen_bond_angstrom": 2.664, "share_of_its_oxygens_on_Si": 0.5, "share_of_its_oxygens_on_Hf": 0.28}, "Ta": {"effective_coordination_number": 5.0, "oxygen_bond_angstrom": 1.941, "share_of_its_oxygens_on_Si": 0.12, "share_of_its_oxygens_on_Hf": 0.56}}, "Si_O_Si_bridges": 45, "oxygens_on_one_Si": 6, "O_O_bonds": 0}, "structure_from_the_learned_potentials": {"cell_angstrom": [10.5, 10.5, 30.0], "elements": "O Si O O O O O O O O O O O Si Si Si O O Si Si O O O O Si Si O Si Si O Si O Si O O O O Si O Si Si O O O Si O O O O O Si O O O O O O O Si O Si O Si O O Si Si Si Si O O O Hf O O Hf Hf O O O O O O O O O O O O Hf O O O Hf O Hf O O O O O O Hf O Hf O O Hf Hf Hf O O Hf O O O Hf Hf O O O O Hf O Hf Hf O Hf O Hf O Hf O O Hf Hf O O O Hf O O O Hf O Ta Ba O Ba O O Ba O O O Ta O Ba O O O Ta O Ta O O", "tags": "0110011100010000110011011111000110010011100000101001011000011110001100111112112222211121222111121121222111221121222211221121212211222112221112121111111111111111111111", "positions_angstrom": [[9.02, 7.674, 6.191], [0.303, 1.014, 13.354], [1.506, 9.917, 10.252], [6.569, 7.898, 8.8], [5.704, 0.952, 7.842], [4.145, 5.528, 12.537], [7.297, 1.749, 12.058], [2.927, 1.565, 9.872], [7.184, 9.766, 6.253], [5.627, 4.313, 5.625], [6.888, 3.154, 7.509], [9.891, 4.528, 10.262], [9.786, 10.264, 6.15], [10.114, 6.482, 6.529], [3.222, 9.884, 6.471], [6.782, 3.162, 5.881], [10.383, 0.177, 14.722], [9.949, 5.98, 12.575], [4.653, 4.762, 6.89], [9.652, 3.538, 6.165], [5.664, 5.978, 10.454], [3.355, 7.798, 10.8], [3.261, 10.345, 8.023], [5.459, 2.579, 9.899], [7.454, 8.29, 12.366], [2.5, 6.749, 10.019], [3.077, 5.182, 10.129], [10.153, 7.448, 13.287], [9.175, 4.836, 8.787], [6.327, 1.685, 5.39], [5.993, 0.391, 6.318], [4.896, 0.672, 11.499], [0.809, 9.91, 11.698], [0.166, 2.249, 6.024], [3.303, 5.57, 6.466], [8.138, 8.212, 10.864], [5.41, 5.811, 7.856], [2.508, 6.942, 6.883], [0.351, 7.213, 14.737], [4.221, 1.964, 10.773], [7.629, 8.955, 9.477], [2.224, 7.022, 8.475], [3.272, 8.268, 6.39], [9.987, 6.098, 8.121], [8.67, 9.215, 6.681], [1.891, 0.118, 5.849], [6.997, 10.34, 10.049], [4.352, 3.371, 7.727], [1.736, 0.32, 12.762], [10.084, 5.055, 5.718], [0.534, 0.724, 6.553], [0.604, 8.453, 12.398], [1.067, 7.062, 6.171], [9.989, 0.337, 12.043], [6.728, 4.728, 12.592], [8.748, 9.251, 8.303], [8.274, 3.358, 5.309], [9.363, 3.619, 7.748], [5.638, 2.512, 8.315], [3.703, 3.088, 11.804], [6.588, 0.477, 11.521], [6.719, 9.721, 12.589], [0.317, 5.363, 11.331], [4.597, 10.316, 5.75], [0.81, 0.624, 8.182], [6.348, 6.304, 9.056], [3.139, 4.602, 11.632], [5.734, 5.793, 12.063], [2.168, 0.381, 9.072], [7.698, 5.417, 9.051], [6.188, 7.295, 12.576], [0.966, 6.606, 10.577], [0.075, 7.728, 19.044], [0.081, 8.868, 20.957], [7.179, 1.029, 20.859], [1.951, 0.768, 24.258], [2.018, 10.073, 20.486], [9.055, 3.629, 19.039], [3.7, 7.167, 24.69], [3.7, 9.974, 24.631], [7.198, 9.976, 24.638], [7.201, 1.918, 24.689], [3.7, 4.725, 24.636], [7.218, 3.929, 20.914], [3.961, 2.825, 17.112], [7.228, 8.941, 20.945], [8.94, 4.772, 22.682], [5.087, 8.308, 15.053], [8.949, 7.493, 22.874], [8.949, 0.771, 24.261], [5.448, 10.02, 22.677], [5.473, 5.104, 15.603], [3.683, 0.867, 20.847], [5.49, 10.331, 20.585], [0.419, 6.064, 20.333], [1.95, 6.019, 24.263], [0.282, 1.735, 17.127], [8.656, 6.488, 19.356], [8.939, 10.02, 22.676], [2.456, 1.203, 15.637], [7.198, 4.727, 24.644], [5.449, 4.771, 22.681], [5.451, 0.77, 24.262], [5.419, 9.063, 18.972], [5.24, 4.968, 20.661], [5.373, 3.641, 19.2], [3.7, 1.915, 24.688], [0.201, 3.356, 23.162], [0.074, 2.232, 19.029], [1.882, 4.727, 20.584], [1.948, 4.767, 22.68], [0.325, 0.829, 20.463], [3.702, 8.605, 23.159], [1.951, 2.241, 22.871], [5.45, 7.492, 22.877], [1.947, 10.016, 22.675], [3.942, 7.593, 19.279], [9.121, 4.937, 20.533], [0.198, 9.975, 24.628], [0.201, 7.167, 24.688], [3.846, 8.841, 21.02], [2.403, 0.646, 18.683], [0.201, 8.604, 23.158], [3.533, 7.987, 17.295], [7.2, 3.361, 23.165], [8.927, 10.272, 20.522], [7.202, 7.169, 24.691], [3.701, 3.356, 23.162], [5.896, 6.689, 20.047], [7.228, 2.415, 19.279], [0.202, 1.916, 24.687], [8.949, 6.021, 24.266], [5.452, 2.243, 22.876], [8.902, 8.995, 18.902], [7.194, 7.856, 19.008], [5.451, 6.02, 24.266], [8.95, 2.244, 22.874], [0.199, 4.725, 24.634], [3.645, 3.53, 21.037], [3.627, 2.17, 19.283], [1.883, 3.398, 19.047], [1.95, 7.49, 22.873], [0.167, 3.574, 21.053], [7.2, 8.61, 23.162], [0.174, 2.548, 13.671], [1.03, 0.197, 16.223], [3.837, 8.919, 12.859], [8.78, 1.143, 18.961], [8.029, 3.232, 13.787], [1.566, 4.58, 12.124], [2.024, 8.338, 19.418], [1.887, 3.681, 15.286], [0.618, 9.071, 17.291], [0.853, 6.551, 17.562], [4.494, 5.7, 17.956], [1.659, 7.559, 16.135], [2.219, 9.211, 15.359], [4.552, 10.419, 16.608], [2.958, 6.313, 15.487], [3.436, 6.019, 20.486], [8.654, 8.052, 13.426], [4.857, 6.91, 16.183], [6.892, 3.054, 17.26], [5.307, 4.077, 17.202], [5.467, 1.181, 18.945], [6.445, 7.361, 17.216]]}, "structure_after_r2SCAN": {"cell_angstrom": [10.5, 10.5, 30.0], "elements": "O Si O O O O O O O O O O O Si Si Si O O Si Si O O O O Si Si O Si Si O Si O Si O O O O Si O Si Si O O O Si O O O O O Si O O O O O O O Si O Si O Si O O Si Si Si Si O O O Hf O O Hf Hf O O O O O O O O O O O O Hf O O O Hf O Hf O O O O O O Hf O Hf O O Hf Hf Hf O O Hf O O O Hf Hf O O O O Hf O Hf Hf O Hf O Hf O Hf O O Hf Hf O O O Hf O O O Hf O Ta Ba O Ba O O Ba O O O Ta O Ba O O O Ta O Ta O O", "tags": "0110011100010000110011011111000110010011100000101001011000011110001100111112112222211121222111121121222111221121222211221121212211222112221112121111111111111111111111", "positions_angstrom": [[9.02, 7.674, 6.191], [0.278, 0.962, 13.274], [1.534, 9.867, 10.218], [6.569, 7.898, 8.8], [5.704, 0.952, 7.842], [4.149, 5.479, 12.511], [7.345, 1.642, 12.179], [2.936, 1.547, 9.887], [7.184, 9.766, 6.253], [5.627, 4.313, 5.625], [6.888, 3.154, 7.509], [9.898, 4.497, 10.249], [9.786, 10.264, 6.15], [10.114, 6.482, 6.529], [3.222, 9.884, 6.471], [6.782, 3.162, 5.881], [10.384, 0.142, 14.656], [9.963, 5.937, 12.548], [4.653, 4.762, 6.89], [9.652, 3.538, 6.165], [5.657, 5.969, 10.446], [3.384, 7.753, 10.787], [3.261, 10.345, 8.023], [5.467, 2.571, 9.905], [7.467, 8.215, 12.351], [2.518, 6.719, 10.002], [3.092, 5.144, 10.082], [10.168, 7.409, 13.25], [9.175, 4.836, 8.787], [6.327, 1.685, 5.39], [5.993, 0.391, 6.318], [4.924, 0.655, 11.514], [0.82, 9.854, 11.652], [0.166, 2.249, 6.024], [3.303, 5.57, 6.466], [8.144, 8.163, 10.85], [5.41, 5.811, 7.856], [2.508, 6.942, 6.883], [0.364, 7.151, 14.694], [4.242, 1.931, 10.773], [7.639, 8.942, 9.478], [2.224, 7.022, 8.475], [3.272, 8.268, 6.39], [9.987, 6.098, 8.121], [8.67, 9.215, 6.681], [1.891, 0.118, 5.849], [7.027, 10.329, 10.069], [4.352, 3.371, 7.727], [1.728, 0.285, 12.711], [10.084, 5.055, 5.718], [0.534, 0.724, 6.553], [0.625, 8.402, 12.365], [1.067, 7.062, 6.171], [9.985, 0.26, 11.973], [6.688, 4.583, 12.521], [8.748, 9.251, 8.303], [8.274, 3.358, 5.309], [9.363, 3.619, 7.748], [5.638, 2.512, 8.315], [3.699, 3.05, 11.81], [6.612, 0.427, 11.552], [6.688, 9.621, 12.562], [0.33, 5.325, 11.304], [4.597, 10.316, 5.75], [0.81, 0.624, 8.182], [6.348, 6.304, 9.056], [3.161, 4.57, 11.577], [5.749, 5.719, 12.039], [2.168, 0.381, 9.072], [7.698, 5.417, 9.051], [6.249, 7.178, 12.609], [0.99, 6.565, 10.565], [0.09, 7.658, 18.948], [0.09, 8.806, 20.86], [7.197, 0.965, 20.771], [1.965, 0.712, 24.155], [2.049, 10.002, 20.364], [9.065, 3.59, 18.928], [3.714, 7.11, 24.586], [3.714, 9.918, 24.527], [7.213, 9.919, 24.535], [7.216, 1.861, 24.585], [3.715, 4.668, 24.532], [7.234, 3.857, 20.818], [3.988, 2.738, 16.999], [7.244, 8.872, 20.848], [8.955, 4.715, 22.579], [5.128, 8.244, 15.0], [8.963, 7.436, 22.771], [8.964, 0.714, 24.157], [5.463, 9.963, 22.573], [5.469, 5.005, 15.493], [3.696, 0.807, 20.757], [5.512, 10.261, 20.483], [0.44, 5.981, 20.226], [1.965, 5.962, 24.159], [0.302, 1.631, 17.062], [8.678, 6.435, 19.281], [8.954, 9.963, 22.573], [2.479, 1.135, 15.508], [7.212, 4.67, 24.54], [5.464, 4.714, 22.578], [5.466, 0.713, 24.158], [5.446, 8.994, 18.87], [5.254, 4.892, 20.555], [5.386, 3.564, 19.097], [3.714, 1.858, 24.585], [0.215, 3.299, 23.059], [0.069, 2.185, 18.922], [1.898, 4.646, 20.482], [1.962, 4.71, 22.576], [0.364, 0.751, 20.315], [3.716, 8.548, 23.056], [1.965, 2.184, 22.767], [5.465, 7.435, 22.773], [1.962, 9.959, 22.572], [3.968, 7.52, 19.192], [9.14, 4.873, 20.43], [0.212, 9.918, 24.524], [0.215, 7.11, 24.585], [3.878, 8.774, 20.92], [2.503, 0.515, 18.553], [0.215, 8.547, 23.055], [3.563, 7.899, 17.216], [7.215, 3.304, 23.062], [8.95, 10.203, 20.41], [7.216, 7.112, 24.587], [3.715, 3.299, 23.059], [5.91, 6.614, 19.95], [7.24, 2.35, 19.191], [0.216, 1.859, 24.584], [8.963, 5.965, 24.162], [5.467, 2.186, 22.773], [8.909, 8.938, 18.794], [7.21, 7.782, 18.909], [5.466, 5.964, 24.163], [8.965, 2.187, 22.771], [0.213, 4.669, 24.53], [3.669, 3.46, 20.94], [3.648, 2.09, 19.18], [1.905, 3.291, 18.972], [1.964, 7.433, 22.769], [0.175, 3.504, 20.953], [7.214, 8.553, 23.059], [0.174, 2.506, 13.56], [1.07, 0.135, 16.129], [3.851, 8.879, 12.835], [8.788, 1.091, 18.874], [8.089, 3.254, 13.815], [1.589, 4.542, 12.087], [2.045, 8.245, 19.35], [2.188, 3.598, 14.814], [0.664, 9.002, 17.211], [0.865, 6.475, 17.487], [4.51, 5.61, 17.855], [1.683, 7.484, 16.069], [2.249, 9.137, 15.284], [4.586, 10.353, 16.538], [2.986, 6.256, 15.386], [3.45, 5.934, 20.367], [8.676, 8.017, 13.414], [4.878, 6.823, 16.091], [6.92, 2.986, 17.169], [5.325, 3.99, 17.103], [5.495, 1.108, 18.858], [6.472, 7.231, 17.137]]}, "run_times": ["melt and quench of 2 cells with the learned potential PET-MAD, 64 runs (166 atoms): 1,967 to 9,373 s each on 4 vCPUs (AMD EPYC, Intel Xeon).", "r²SCAN relaxation, 128 runs (166 atoms): 128 to 1,095 s each on 16 vCPUs (AMD EPYC, Intel Xeon).", "HSE06 single point, 4 runs (166 atoms): 546 to 1,048 s each on 16 vCPUs (AMD EPYC, Intel Xeon)."]}